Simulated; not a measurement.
{"formula": "Ti2TaZn", "space_group": "P4/mmm", "property": "electric field gradients and quadrupole couplings", "method": {"name": "r²SCAN", "program": "dft", "known_error": "In our tests on 74 crystals, 83 quadrupole couplings of various elements lay typically 10% from the measured ones, and within 25% four times in five, though small ones can be far off."}, "notes": ["The gradients are for atoms at rest. Vzz is the tensor's principal value of largest size. A coupling is the size of eQVzz/h, for the isotope's tabulated quadrupole moment Q (Stone, IAEA, INDC(NDS)-0833, 2021).", "Spin–orbit coupling is left out, which can move the gradients at and beside Ta. In our tests it moved some heavy elements' by next to nothing, and Bi's in Bi₂Se₃ by over half."], "caution": "Some of these results are doubtful; see the notes after them.", "structure": {"cell": {"a": 4.038, "c": 3.981}, "sites": [["Ti", "2e", 0, 0.5, 0.5], ["Ta", "1a", 0, 0, 0], ["Zn", "1c", 0.5, 0.5, 0]], "relaxed_in": "r²SCAN", "starting_structure": "a calculated one from the Alexandria database"}, "values": {"sites": {"Ti": {"Vzz_1e21_V_per_m2": 2.11, "asymmetry": 0.79, "isotope": "49Ti", "quadrupole_coupling_size_MHz": 12.6, "highest_NQR_line_MHz": 2.53}, "Ta": {"Vzz_1e21_V_per_m2": -4.98, "asymmetry": 0.0, "isotope": "181Ta", "quadrupole_coupling_size_MHz": 382, "highest_NQR_line_MHz": 81.9}, "Zn": {"Vzz_1e21_V_per_m2": 0.7, "asymmetry": 0.0, "Vzz_axis": "along c", "isotope": "67Zn", "quadrupole_coupling_size_MHz": 2.07, "highest_NQR_line_MHz": 0.622}}}, "ground_state": {"method": "r²SCAN", "program": "dft", "energy_above_hull_meV_per_atom": 66, "magnetic_order": "none"}, "notes_on_the_results": {"notes": ["At Ti and Ta, a coarser mesh of k-points may change the gradient by up to a quarter, or by 0.04 × 10²¹ V/m² where it is small."]}, "run_times": {"this_property": ["r²SCAN single point with electric field gradients (4 atoms, 14,896 k-points): 21 s on 16 vCPUs (Intel Xeon).", "r²SCAN single point with electric field gradients (4 atoms, 6,000 k-points): 33 s on 4 vCPUs (Intel Xeon).", "Together these used 7.8 vCPU-minutes."]}}